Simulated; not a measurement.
{"formula": "RhSbAs", "space_group": "P2_1/c", "property": "point defect", "of": {"defect": "Rh vacancy"}, "method": {"name": "HSE06 supercell at one k-point, with the atoms held where r²SCAN left them after a search in PBEsol, and corrected for its size", "program": "VASP 6.6.1, with our DFT code for the band gap and the permittivities, and pydefect 0.10.1 for the correction"}, "notes": ["Charges from +3 to −3 were calculated, in a supercell of 72 atoms whose images lie 11.7 Å apart. There, at one mean-value k-point, away from Γ, VASP relaxed 15 defect structures with PBEsol, and then, with r²SCAN, the best at each charge that the defect held. A relaxation stops, often at its first step in the second functional, once it is predicted to gain under 4 meV more in the first or 8 meV in the second, and that gain is counted. One that runs out of steps may have up to 50 meV left. The size correction (after Kumagai and Oba) uses a static permittivity of 29 to 31 by axis, from our DFT code's perturbation theory with r²SCAN. That functional gives this crystal a direct gap of only 0.50 eV, so the permittivity is a rough one, from a coarse k-mesh that avoids the points of high symmetry.", "Each charge's spin was chosen at a k-point that splits degenerate levels, and in PBEsol unless another came close there, so a higher one may be the true one."], "caution": "Some of these results are doubtful; see the notes after them.", "values": {"host_band_gap_eV": 0.59, "stable_charges": [0, -1], "further_charges_may_be_stable": true, "transition_levels": [{"charges": "0/-1", "above_valence_band_eV": 0.36, "below_conduction_band_eV": 0.23}]}, "structure": {"cell": {"a": 6.384, "b": 6.352, "c": 6.433, "beta": 114.83}, "sites": [["Rh", "4e", 0.2152, 0.008, 0.2062], ["Sb", "4e", 0.3445, 0.6285, 0.134], ["As", "4e", 0.1524, 0.1368, 0.8252]], "relaxed_in": "r²SCAN", "starting_structure": "a calculated one from the Materials Project"}, "ground_state": {"method": "r²SCAN", "program": "our DFT code", "energy_above_hull_meV_per_atom": 0, "magnetic_order": "none"}, "notes_on_the_results": {"notes": ["VASP then ran HSE06 on four of the defect's structures and on the perfect cell, with the atoms held. Those are the states that were stable in r²SCAN or might become so, and the hybrid hasn't tested any other charge. The valence-band top is the perfect cell's highest level, moved by r²SCAN's step from its k-point to the true top, and the gap of 0.6 eV is HSE06's by our DFT code. These values leave out spin–orbit coupling, which narrows the ground state's gap by 0.03 eV.", "A charge of +1 isn't counted, since its last carriers may belong to the host, and stay near the defect only in so small a cell. But it may be a real state of the defect.", "As the Fermi level rises through the gap, the defect's charge seems to go from +1 to 0, then −1. (+1/0) isn't settled, and came out 0.27 eV above the valence-band top and 0.32 eV below the conduction-band bottom. (0/−1) lies 0.36 eV above the valence-band top and 0.23 eV below the conduction-band bottom.", "Counting from the valence-band top, the study from r²SCAN's energies, in the same gap, has (0/−1) at 0.43 eV.", "At a charge of +1, its 3 nearest As (at first 2.46 Å away) move about 0.05 Å inwards, its 3 nearest Sb (at first 2.66 Å away) move about 0.05 Å inwards, and its nearest Rh (at first 2.91 Å away) moves by under 0.05 Å on average. At a charge of 0, with one unpaired electron and 31% of the atoms' spin on one As and one Rh, its 3 nearest As (at first 2.46 Å away) move about 0.05 Å inwards, its 3 nearest Sb (at first 2.66 Å away) move about 0.05 Å inwards, and its nearest Rh (at first 2.91 Å away) moves by under 0.05 Å on average. At a charge of −1, with two unpaired electrons and 44% of the atoms' spin on two As, two Sb and two Rh, its 3 nearest As (at first 2.46 Å away) move about 0.1 Å inwards, its 3 nearest Sb (at first 2.66 Å away) move about 0.05 Å inwards, and its nearest Rh (at first 2.91 Å away) moves by under 0.05 Å on average.", "The study in r²SCAN has these doubts, which the hybrid hasn't tested. Two or more of the vacancy's holes can bond the anions around it in many ways, and the search began from few of those. In our tests on cations' vacancies a wider one lowered some states by over 1 eV, and changed the stable charges of 25 of 38, mostly by adding a positive one low in the gap. So at the charges that hold that many holes the energy may be too high, and a stable charge or a level may be missing or wrong.", "In r²SCAN another spin lay about as low at a charge of −1. The hybrid wasn't run with that spin, so such a charge may be more stable than it seems here.", "The remaining notes are on the crystal's structure and ground state.", "In r²SCAN, a gap as narrow as this crystal's is often half the real one, or less."], "on_the_method": {"known_error": "This sort of defect wasn't checked systematically, but donors' levels deeper than 0.1 eV were 0.3 eV from measured ones on average, and anion vacancies' 0.5 eV."}}, "run_times": {"this_property": ["Our DFT code, r²SCAN single point (12 atoms, 40 k-points): 6 s on 4 vCPUs (AMD EPYC 9R45).", "Our DFT code, HSE06 single point with band energies (12 atoms, 72 k-points, bands at 8 k-points): 3.7 min on 16 vCPUs (AMD EPYC).", "Our DFT code, r²SCAN single point with band energies (12 atoms, 90 k-points, bands at 4 k-points): 15 s on 4 vCPUs (AMD EPYC).", "Our DFT code, r²SCAN DFPT permittivity and Born charges with their ground state (12 atoms, 36 k-points): 2.7 min on 16 vCPUs (AMD EPYC).", "Our DFT code, r²SCAN DFPT Γ-point phonons with their ground state (12 atoms, 36 k-points): 12 min on 16 vCPUs (AMD EPYC).", "pydefect, finite-size charge corrections, 21 runs: 2 to 3 s each on 4 vCPUs, summing to 43 s.", "Its runs, timed or not, include those on the perfect crystal, and the semilocal search for the defect's structures."]}}